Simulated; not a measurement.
{"formula": "TiAl", "space_group": "P4/mmm", "property": "barrier to an atom's migration", "of": {"atom": "Al", "mechanism": "interstitial", "path": "the easiest"}, "method": {"name": "r²SCAN in a supercell, on paths from nudged elastic bands in the learned potential PET-OMat", "program": "The DFT code, with UPET 0.3.1 and ASE 3.30 for the paths"}, "notes": ["The barrier is the least energy, above the lowest form of one isolated interstitial, at which the hops that were found join into an endless path. The energy to make the interstitial, its binding to other defects, and zero-point motion are left out.", "The supercell has 64 atoms and repeats every 11.2 Å, with the crystal's lattice held. The interstitial is neutral, since the crystal is a metal.", "PET-OMat takes no spins as input, and learned mostly from parallel ones.", "Fixed settings of the search for hops, unless a run says otherwise: BFGS relaxes the defect's forms to 0.015 eV/Å or for 150 steps, whichever comes first. A band starts with 5 to 9 images between its ends, and has springs of 1 eV/Å² and the improved tangent. FIRE moves it to 0.3 eV/Å or for 25 steps, and then, with its top image climbing and looser limits for the others, to 0.04 eV/Å or for 80 steps. A band that passes a resting place is split there. A top image that hasn't settled is then moved on its own, by BFGS. A hop is given up if its ends relax to other places, if over 0.12 eV/Å is left on its top image, or if an atom jumps over 2.2 Å between images. In a larger cell BFGS relaxes each form and saddle to 0.01 eV/Å or for 110 steps, with a saddle kept from moving along its band. Any band still running 120 minutes into the search is stopped, and so is any relaxation at 180 minutes.", "Fixed settings of DFT's correction of a hop: it takes up to 10 quasi-Newton steps, which start from the potential's force constants and move no atom over 0.2 Å. They end once the next is predicted to change the energy by under 0.02 eV, or 0.06 after the last that is allowed, and that change is added. A saddle whose first forces reach 0.15 eV/Å (rms) is also tested by a step off it."], "caution": "Some of these results are doubtful; see the notes after them.", "structure": {"cell": {"a": 2.81, "c": 4.075}, "sites": [["Ti", "1a", 0, 0, 0], ["Al", "1d", 0.5, 0.5, 0.5]], "relaxed_in": "r²SCAN", "starting_structure": "a calculated one from the Materials Project"}, "values": {"barrier_eV": 0.22, "path_crosses_the_crystal": "in the ab plane", "hops_calculated_in_DFT": [{"between": "two like forms of the interstitial", "atoms_move_by_Å": [1.68, 1.15, 1.14], "saddle_above_the_lowest_form_eV": 0.22}, {"between": "two like forms of the interstitial", "atoms_move_by_Å": [1.18, 1.14, 1.14], "saddle_above_the_lowest_form_eV": 0.22}], "neighbours_of_the_atom_that_moves_farthest": {"at_the_limiting_saddle": "4 Al at 2.33 to 2.48 Å and 2 Ti at 2.44 Å", "nearest_other_atom_there": "Ti at 2.90 Å"}, "by_the_learned_potential_alone": {"barrier_without_size_correction_eV": 0.23, "energies_along_the_limiting_hop_without_size_correction_eV": [0.0, 0.05, 0.16, 0.23, 0.2, 0.08, 0.0], "limiting_hop_bows_by_Å": 0.0}}, "ground_state": {"method": "r²SCAN", "program": "dft", "energy_above_hull_meV_per_atom": 0, "magnetic_order": "antiferromagnetic", "kind_of_order_is_decided_in_this_method": false}, "notes_on_the_results": {"notes": ["The potential's own values and the hops' lengths come from structures that the learned potential PET-OMat relaxed and DFT didn't. The potential was trained on PBE.", "As the potential relaxes it in this supercell, without DFT, the interstitial is a pair of Al atoms 2.29 Å apart, in place of one on a site of Al.", "For the interstitial, DFT's energy is that of a structure which the potential relaxed and DFT didn't, since DFT's forces on it were already small.", "The barrier isn't corrected for the strain between the defect and its periodic copies, which is often worth 0.1 eV. The potential's correction, from a cell of 320 atoms (16.3 Å), wasn't applied, since its energies, on structures that it relaxed and DFT didn't, shift there against each other by up to 1.47 eV, which is more than strain would explain, so the cell's size may matter more than usual.", "The supercell's net moment is 0.0 μB with the interstitial at rest, and 0.0 at the saddle. Each was started from one pattern of spins, and other states of the spins or orbitals, which weren't searched, could shift the barrier.", "On the potential's interstitial and saddle, r²SCAN found forces of 0.07 eV/Å (rms). Relaxing the saddle in r²SCAN moved atoms by up to 0.07 Å. That took 1 step for the saddle.", "No barrier is given for all three directions, since the search in the learned potential failed to reach the saddle of a hop that may decide the barrier.", "In the supercell the potential has 1.66 eV for the saddle that limits its own easiest path, and on the same structures, with no atom moved, a second potential, MACE-MPA-0, has 1.72 eV.", "The search follows a limited number of forms and hops, and can miss a lower path. Of 27 candidate hops, 24 were followed to a saddle.", "The remaining notes are on the crystal's structure and ground state.", "The magnetic order is undecided, since the lowest states are too close to rank with confidence. Only some starts reach its moments, and DFT often gives such a metal moments that the real one lacks, so this one's may not be real."]}, "run_times": {"this_property": ["The learned potential PET-OMat, relaxations and nudged elastic bands for an interstitial's hops (65 atoms, at least 24 paths, minima and saddles relaxed again with 321 atoms): 28 min on 16 vCPUs (Intel Xeon).", "The learned potential PET-OMat, finite-difference Hessian to precondition DFT's steps, 3 runs (65 atoms): 27 to 56 s each on 4 vCPUs, summing to 2.2 min.", "r²SCAN single point, with its SCF unconverged, 5 runs (65 atoms, 75 k-points, spin-polarised): 38 min to 2.2 h each on 16 vCPUs (Intel Xeon), summing to 8.1 h.", "r²SCAN single point, 5 runs (65 atoms, 75 k-points, spin-polarised): 38 to 82 min each on 32 vCPUs, summing to 4.8 h.", "Together these used 292 vCPU-hours."]}}